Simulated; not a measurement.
{"step": "Al(N(CH3)2)3* → Al(N(CH3)2)2* + N(CH3)2*", "covered_by": "Br*, 16 in the cell, or 7.9 a nm²", "face": "Al₃Sc(111)", "about": "Part of a network of reactions for the thermal atomic layer deposition of Al3Sc on itself. The slab was cut from the crystal at rev-vdW-DF2's lattice (a = 4.094 Å), and is 7.3 Å thick, with its lowest 50% of atoms held and Al and Sc outermost. In rev-vdW-DF2 it had the lowest surface energy of 9 endings of 5 low-index faces that aren't polar, each in its smallest cell, at chemical potentials midway between those of the film's equilibria with its two neighbouring solids. In rev-vdW-DF2's tests of this slab with Cl, CO and an adatom, a finer k-mesh than the energies' moved an energy of adsorption by up to 0.03 eV (2.3%), a wider cell (where the site was the same) by 0.04 eV (2.8%), and more held layers by 0.11 eV (7.6%), where the percentages are of those energies' mean size.", "method": "Plane-wave PAW DFT in our DFT code. rev-vdW-DF2 made the structures and vibrations, from starts that learned potentials proposed, and r²SCAN+rVV10, optB88-vdW and RPBE are single points on those structures. optB88-vdW is close kin to rev-vdW-DF2, so their agreement shows little. RPBE has no dispersion, so it binds large fragments too weakly, to the slab and to each other. A star marks what is adsorbed. Energies are electronic, with no zero-point energy unless they say so. PET-MAD ran with D3 dispersion. The slab is Al84Sc28, with its lowest 56 atoms held, in a cell of 2.03 nm² by 27.5 Å, with a dipole correction. Its k-mesh is 2×2 shifted for structures and 2×2 shifted for energies, which are extrapolated from a Gaussian smearing of 0.2 eV. Each energy had a search for lower electronic states. rev-vdW-DF2's also tested for a magnet, and the other methods have spin only where it found one. In a bond or a structure the slab's atoms are marked (s) and the layer's (l), and z is from the slab's highest atom under the layer alone. Atoms count as bonded within 1.22 times the sum of their covalent radii plus 0.1 Å, and hollows of different stacking aren't told apart. Wavenumbers are with the slab held still, so by the reduced mass the stretch of a bond to one of its atoms is too low, by up to about half where that atom is much the lighter. The layer is held still too, so the stretch of a heavy atom's bond to one of its light atoms can be several times too low. The layer's copies are spectators, and whatever the equation names is added to them. Every structure has that same count, which stay whole on the slab but are arranged anew, and its energy is taken against the layer alone, as its own search arranged it, which needn't be the lowest way. What is added can squeeze the spectators into the rest of a small cell, which can cost more than on a wide face at this coverage. Only a metal atom that is added, bare or in a complex, may bond to spectators, and not if one of its ligands is their like. Any other bond to one counts as another species, and so as another step. Whether such a layer would form, or last at a process's temperature, isn't tested here. Each reactant and product is at its lowest found, in a cell of its own with the whole layer. But Al(N(CH3)2)3* was sought by landing the free molecule, so a lower form may lie behind a barrier. A path may pass through such a form, and the values still count from the given one.", "the_layer_alone_in_rev-vdW-DF2": {"copies_by_their_bonds": {"Br to 1 Al and 1 Sc": 15, "Br to 2 Al and 1 Sc": 1}}, "search": "The learned potential PET-MAD began 18 scans and 40 guesses with the bonds half made, tried tops in 112 further arrangements of the spectators, and refined the lowest. DFT tried 3 of its lowest paths, and a lower one may exist. Moves between sites, of the spectators too, are taken to be faster than the step.", "known_errors": ["Against 15 barriers of small molecules on Ru, Rh, Ir and NiAl, derived from measurements (three are those of functionals that match molecular beams, one of them RPBE), the mean absolute error was 0.41 eV (46% of the mean size) in rev-vdW-DF2, 0.50 (55%) in r²SCAN+rVV10, 0.35 (39%) in optB88-vdW and 0.16 (18%) in RPBE. On average rev-vdW-DF2 put the 7 from the gas 0.56 eV (77%) too low, the 5 splittings on the surface 0.29 eV (31%) too low and the 3 recombinations 0.28 eV (22%) too high. In rev-vdW-DF2, 29 differences between them of over 0.2 eV (0.87 on average) were 58% off, and 86% had the right sign. So rev-vdW-DF2 missed our pass mark (0.2 eV and 25%, with differences under 50% off and 85% right in sign). RPBE met it. Trends between faces are barely tested. No measured case had a halogen, a precursor or a large ligand, or was on Mo or a silicide.", "In all 26 whole reactions that were checked against tabulated enthalpies (of metal halides, carbonyls and RuO₄), all four methods put the way from the gaseous precursor to the film too far uphill, by a mean 1.6 to 1.9 eV a molecule (47% to 57% of the mean size). Their spread doesn't show this error, and how it's shared among the steps is unknown.", "That check is of clean faces. Among spectators only two values were checked, water's binding among O on Ru and CO's barrier to burning among O on Rh (with 0.44 of a layer, against the measured 0.5), and the mean absolute error was 0.18 eV (20% of the mean size) in rev-vdW-DF2, 0.33 (37%) in r²SCAN+rVV10, 0.18 (21%) in optB88-vdW and 0.27 (30%) in RPBE. These are too few for a pass.", "A lower arrangement may exist. A fragment that is no step's reactant has seldom had such a start.", "Of 161 random states and tops on covered faces, a search twice as long from another seed found one lower by over 0.1 eV for 29 (18%), by 1.12 eV at most, and only a higher one for 25. It found one for 1 of the 2 that had none.", "In 14 random cases with no spin in the narrower cells, VASP's r²SCAN+rVV10 gave the saddles' heights over their two ends within 0.008 eV of this program's on average (1.0% of their mean size), and 0.04 eV at worst."], "outcome": "On the lowest proposed path DFT couldn't converge this step's saddle, so the barrier is only an estimate, which may be too high or too low. The top is no stationary point: DFT relaxed it with its reacting coordinates held where PET-MAD's path was highest, and with springs on any other bond within the adsorbate that was about to part. ", "top_above_the_reactants_eV": {"clean": {"rev-vdW-DF2": 0.49, "r²SCAN+rVV10": 0.51, "optB88-vdW": 0.54, "RPBE": 0.57}}, "top_above_the_free_molecule_eV": {"clean": {"rev-vdW-DF2": -1.54, "r²SCAN+rVV10": -1.62, "optB88-vdW": -1.59, "RPBE": 0.25}}, "in_rev-vdW-DF2": {"apart": {"Al(N(CH3)2)3*": "it lies clear of the slab"}, "at_the_top": {"bonds_to_the_slab_Å": {"N24–Al(s)": [1.88]}, "own_bonds_Å": {"Al1–N6": 1.78, "C2–N6": 1.46, "N6–C7": 1.45, "Al1–N15": 1.78, "C11–N15": 1.46, "N15–C16": 1.45, "C20–N24": 1.46, "N24–C25": 1.44}, "bader_charge_e": 0.09, "bader_charges_e": {"Al1": 2.35, "C2": 0.35, "N6": -1.43, "C7": 0.36, "C11": 0.35, "N15": -1.43, "C16": 0.35, "C20": 0.31, "N24": -1.35, "C25": 0.31}, "work_function_eV": {"the_layer_alone": 4.91, "with_it": 4.39}, "wavenumbers_cm-1": "56i 36 53 60 81 89 104 114 145 155 174 185 192 197 219 232 240 245 252 258 274 290 299 301 325 377 392 524 586 687 935 978 983 1041 1052 1054 1058 1078 1081 1089 1122 1126 1142 1151 1156 1212 1260 1269 1376 1389 1396 1398 1401 1416 1417 1422 1425 1427 1430 1434 1442 1451 1453 1464 1470 1472 2745 2822 2853 2860 2865 2869 2870 2885 2896 2898 2907 2937 2982 2988 2995 2999 3015 3038", "to_the_nearest_spectators_Å": ["Al1–Br(l) 2.32", "H26–Br(l) 2.50", "H27–Br(l) 2.63"]}}, "notes": ["Al(N(CH3)2)3* is bound differently on the clean face (Al to 2 Al and 1 Sc; N to 1 Sc; N to 1 Al), so the two faces' values are of unlike states.", "The two faces' tops are bound in unlike ways, so their difference includes a change of path.", "In RPBE the reactant lies above the free molecule at this structure, so barriers and rates from that state mean little there."], "notes_on_the_results": {"doubts": ["The top, with the layer, moves an atom of the slab by about 0.81 Å, so it doesn't simply lie on the face as that was cut."]}, "run_times": ["a search for a fragment's layers with the learned potential PET-MAD (140 atoms): 2,969 s on 16 vCPUs (Intel Xeon).", "anneals by molecular dynamics, and relaxations with a learned potential, and not DFT (128 atoms): 32 s on one shared H100.", "relaxations with a learned potential, and not DFT (128 atoms): 2 s on one shared H100.", "rev-vdW-DF2 relaxation of a slab in our DFT code, 5 runs (128 atoms): 57 to 290 s each on 16 vCPUs (AMD EPYC, Intel Xeon).", "rev-vdW-DF2 single point on a slab in our DFT code, with a search for lower electronic states, 4 runs (128 to 156 atoms): 95 to 207 s each on 16 vCPUs (AMD EPYC, Intel Xeon).", "a search for a fragment's poses with the learned potential PET-MAD (140 atoms): 1,860 s on 16 vCPUs (Intel Xeon).", "a search for a step's saddles with the learned potential PET-MAD, 2 runs (140 to 156 atoms): 808 to 2,747 s each on 16 vCPUs (AMD EPYC).", "a search for a fragment's poses among spectators with the learned potential PET-MAD (156 atoms): 1,276 s on 16 vCPUs (AMD EPYC).", "rev-vdW-DF2 search for a saddle and its ends in our DFT code, with the learned potential PET-MAD choosing the steps (156 atoms): 3,678 s on 16 vCPUs (Intel Xeon).", "r²SCAN+rVV10 single point on a slab in our DFT code, with a search for lower electronic states, 2 runs (128 to 156 atoms): 188 to 231 s each on 16 vCPUs (Intel Xeon).", "optB88-vdW single point on a slab in our DFT code, with a search for lower electronic states, 2 runs (128 to 156 atoms): 62 to 143 s each on 16 vCPUs (Intel Xeon).", "RPBE single point on a slab in our DFT code, with a search for lower electronic states, 2 runs (128 to 156 atoms): 27 to 42 s each on 16 vCPUs (AMD EPYC).", "rev-vdW-DF2 force constants of an adsorbate by finite differences in our DFT code, 5 runs (156 atoms): 779 to 2,845 s each on 16 vCPUs (AMD EPYC, Intel Xeon)."]}